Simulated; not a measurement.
{"subject": "SiGe with N on 6.25% of the Ge sites (1.5×10²¹ cm⁻³)", "series": ["Dopants on 6.25% of the Ge sites of SiGe (1.5×10²¹ cm⁻³)", "N on Ge in SiGe"], "host": {"name": "SiGe", "space_group": "F-43m", "conventional_vectors_ang": {"a": [5.547, 0.0, 0.0], "b": [0.0, 5.547, 0.0], "c": [0.0, 0.0, 5.547]}, "about": "Its lattice was relaxed beforehand in our DFT code, with r²SCAN. It's an ordered model of an alloy whose real crystals are usually disordered.", "conduction_edge_at": "0.83 of the way from Γ to X", "valence_edge_at": "Γ"}, "cell": {"about": "One neutral dopant in a periodic cell with the undoped lattice, so the dopants form an ordered array, all of them substitutional, with no pairs, clusters or compensating defects. It doesn't show whether so much can be dissolved, or how much of it would be active in a real sample. In particular, one neutral dopant can't form a negative DX centre by taking another's electron.", "formula": "Ge15Si16N", "nearest_dopants_apart_ang": 9.6, "vectors_ang": [[-5.547, 5.547, 5.547], [5.547, -5.547, 5.547], [5.547, 5.547, -5.547]]}, "structure": {"method": "r²SCAN in VASP 6.6.1 (our patched build), on a k-mesh of 3×3×3, through Γ, with our own optimiser. PBEsol first relaxed 6 starts with no symmetry in a cell of 64 atoms: the dopant on its site, with its neighbours moved out or in, with a bond broken in either of two ways, and shaken. r²SCAN then relaxed the lowest few there, each with the symmetry that it nearly had, and the best once more with no symmetry and a bond stretched. The lowest, and up to three others that might be lower at this concentration, were then relaxed in this cell. A form with less symmetry is taken only if it's lower by about 0.03 eV. In r²SCAN, a dopant whose valence differs from the replaced atom's began with a moment, and unless one is given lost it, or was lower without it. A hybrid's own relaxation, which wasn't run, might trap a carrier that this leaves free.", "site": "Ge site, beside 4 Si", "point_group": "3m", "keeps_the_site's_symmetry": false, "dopant's_move_ang": 0.61, "bonds_ang": ["Si 1.854", "Si 1.854", "Si 1.854", "Si 3.142"], "moment_bohr_magnetons": 1.0, "the_replaced_atom's_bonds_ang": ["Si 2.402", "Si 2.402", "Si 2.402", "Si 2.402"], "atoms_near_the_dopant_ang": ["N 0.000 0.000 0.000", "Si 1.386 -0.871 -0.871", "Si -0.871 -0.871 1.387", "Si -0.871 1.386 -0.871", "Si 1.814 1.814 1.814", "Ge 0.328 -2.402 -2.402", "Ge -2.402 0.328 -2.402", "Ge -2.402 -2.402 0.328", "Ge 0.355 -2.336 3.006", "Ge 0.355 3.006 -2.336", "Ge -2.336 0.355 3.006", "Ge -2.336 3.006 0.355", "Ge 3.006 0.355 -2.336", "Ge 3.006 -2.336 0.355", "Si -3.820 -1.030 -1.030", "Si -1.030 -1.030 -3.820", "Si -1.030 -3.820 -1.030"], "other_forms": [{"energy_over_it_eV": 0.3, "site": "Ge site, beside 4 Si", "point_group": "-43m", "keeps_the_site's_symmetry": true, "dopant's_move_ang": 0.0, "bonds_ang": ["Si 2.047", "Si 2.047", "Si 2.047", "Si 2.047"]}], "notes": ["Another site or form lies close, and the other methods might prefer it."]}, "lattice_strain": {"method": "r²SCAN in VASP 6.6.1 (our patched build): the doped cell's stress, less the undoped cell's and corrected for the plane waves' cutoff and the forces left on its atoms, over the host's stiffness. This is the strain that would free the cell, to first order, averaged over the dopant's orientations. It includes the free carriers' own effect. The bands below are at the undoped lattice, and the gap's further change is the undoped host's under this strain, in r²SCAN.", "known_error": "Against measured lattices, for 17 dopants in Si, Ge, diamond, GaAs, GaSb and two oxides, the median error in the strain over the dopants' density was 0.25 Å³, or 9%, with every sign right, which passed our check. In those oxides, Nb's in SrTiO₃ was 1% too large, and Sn's in In₂O₃ 37% too small. It has no layered host.", "mean_linear_strain_percent": -0.965, "linear_strain_over_the_dopants'_density_ang3": -6.59, "gap's_further_change_eV": -0.045}, "bands": {"method": "Each method is a self-consistent run in VASP 6.6.1 (our patched build) on the structure above, with a Gaussian smearing of 0.08 eV and no spin–orbit coupling. Our own script unfolds its orbitals by projecting them on the host's Bloch states. A doped cell's band edge is where most of the weight of the host's edge state has gone, so the dopant's own states may lie in the gap beyond it. Where the dopant splits degenerate states, an edge or valley is the mean of those that fold onto one k-point of the cell. Changes are from the same cell with no dopant, and an edge's own shift is against the mean potential at the cores of the host's atoms beyond the dopant's neighbours. A share on an atom is that of the weight within all the atoms' spheres. Carriers count as free where over half of their orbital (or 35%, if that gives a whole number of them) lies on the host's few states nearest the edge, or nearly all on its nearest dozen, and the edge itself holds some. Two filled orbitals that share one such state evenly count as one. The plane waves reach 430 eV, with the PAW files Ge_GW, N_GW and Si_GW. Levels are from the doped cell's valence edge, and their ranges are over the k-points that were run. The dopant's own are the states with over a quarter of their weight on it, within the energies that were looked at. For these levels, an edge that isn't well defined is taken as the undoped cell's, aligned by the potential at the cores, or, in a cell with no free carriers or partly filled band, as its lowest empty level, if that is higher.", "known_error": "Which of a dopant's carriers are bound, and its own levels, weren't checked against measurements, and one dopant in a cell can't be a mixture of charge states. Mo on 6.25% of In₂O₃'s In sites has no free electrons here in HSE06, though measured Mo-doped films have 2 to 5×10²⁰ cm⁻³. In our tests on F in ZnO and Al in Si, a cutoff of 620 eV with finer grids moved the meta-GGAs' change of gap, Fermi level and mass by at most 1%. For Al in 54 atoms of Si, a finer k-mesh moved HSE06's by 3%, 1% and under 1%. The array's shape matters. For 147 dopants in two shapes of cell, scaled to one concentration, r²SCAN's change of gap differed by a median of 0.012 eV (28% of it), and for one in ten by over 0.04 eV, or more than its own size.", "HSE06, a screened hybrid": {"k_mesh": "2×2×2, shifted off Γ", "spin": "It was started with a moment, and the array's moments are all parallel. An edge's level is the two spins' mean.", "outcome": "It gives no free carriers.", "moment_bohr_magnetons": {"cell": 1.0, "in_the_dopant's_sphere": 0.05, "in_its_neighbours'": 0.24}, "undoped_gap_eV": 1.091, "gap_change_eV": 0.02, "conduction_edge": {"shift_eV": -0.072, "weight_kept_percent": 52, "on_the_dopant_percent": 5.1, "split_in_the_minority_spin_between": [{"shift_eV": -0.19, "weight_percent": 52}, {"shift_eV": 0.227, "weight_percent": 31}], "minority_spin_over_majority_eV": -0.236}, "valence_edge": {"shift_eV": -0.092, "weight_kept_percent": 79, "on_the_dopant_percent": 2.8, "split_in_the_minority_spin_between": [{"shift_eV": -0.146, "weight_percent": 55}, {"shift_eV": -0.041, "weight_percent": 24}], "minority_spin_over_majority_eV": -0.043}, "gap_between_the_cell's_filled_and_empty_bands_at_the_k_points_run_eV": 0.412, "next_valleys": [{"band": "conduction", "at": "L", "from_the_edge_when_undoped_eV": 0.426, "change_eV": null}], "notes": ["The cell's own gap is narrower than that between these edges, since other states lie between them."]}, "r²SCAN, a meta-GGA": {"k_mesh": "6×6×6, shifted off Γ", "spin": "It was started with a moment, and the array's moments are all parallel. An edge's level is the two spins' mean.", "outcome": "It gives no free carriers.", "moment_bohr_magnetons": {"cell": 1.0, "in_the_dopant's_sphere": 0.06, "in_its_neighbours'": 0.24}, "undoped_gap_eV": 0.774, "gap_change_eV": 0.036, "conduction_edge": {"shift_eV": -0.079, "weight_kept_percent": 51, "on_the_dopant_percent": 5.5, "split_in_the_minority_spin_between": [{"shift_eV": -0.197, "weight_percent": 51}, {"shift_eV": 0.206, "weight_percent": 31}], "minority_spin_over_majority_eV": -0.236}, "valence_edge": {"shift_eV": -0.115, "weight_kept_percent": 75, "on_the_dopant_percent": 3.1, "split_in_the_minority_spin_between": [{"shift_eV": -0.153, "weight_percent": 54}, {"shift_eV": -0.071, "weight_percent": 22}], "minority_spin_over_majority_eV": -0.029}, "gap_between_the_cell's_filled_and_empty_bands_at_the_k_points_run_eV": 0.155, "next_valleys": [{"band": "conduction", "at": "L", "from_the_edge_when_undoped_eV": 0.421, "change_eV": null}], "notes": ["The cell's own gap is narrower than that between these edges, since other states lie between them."]}, "TASK, a meta-GGA made for band gaps": {"k_mesh": "6×6×6, shifted off Γ", "spin": "It was started with a moment, and the array's moments are all parallel. An edge's level is the two spins' mean.", "outcome": "It gives no free carriers.", "moment_bohr_magnetons": {"cell": 1.0, "in_the_dopant's_sphere": 0.06, "in_its_neighbours'": 0.29}, "undoped_gap_eV": 1.106, "conduction_edge": {"note": "It isn't well defined, since the dopant spreads its weight over levels that lie well apart.", "split_in_the_minority_spin_between": [{"shift_eV": -0.221, "weight_percent": 49}, {"shift_eV": 0.198, "weight_percent": 31}]}, "valence_edge": {"shift_eV": -0.113, "weight_kept_percent": 78, "on_the_dopant_percent": 2.9, "split_in_the_minority_spin_between": [{"shift_eV": -0.164, "weight_percent": 54}, {"shift_eV": -0.068, "weight_percent": 24}], "minority_spin_over_majority_eV": -0.043}, "gap_between_the_cell's_filled_and_empty_bands_at_the_k_points_run_eV": 0.442, "next_valleys": [{"band": "conduction", "at": "L", "from_the_edge_when_undoped_eV": 0.541, "change_eV": null}], "impurity_bands_in_the_gap": [{"spin": "minority", "mean_eV": 1.11, "range_eV": [0.67, 1.31], "filled_percent": 0, "on_the_dopant_percent": 11, "on_its_neighbours_percent": 32, "can_hold_electrons": 1}], "energies_looked_at_eV": [-0.9, 3.1]}, "LAK, a meta-GGA made for gaps and bonding": {"k_mesh": "6×6×6, shifted off Γ", "spin": "It was started with a moment, and the array's moments are all parallel. An edge's level is the two spins' mean.", "outcome": "It gives no free carriers.", "moment_bohr_magnetons": {"cell": 1.0, "in_the_dopant's_sphere": 0.07, "in_its_neighbours'": 0.27}, "undoped_gap_eV": 1.112, "gap_change_eV": -0.008, "conduction_edge": {"shift_eV": -0.088, "weight_kept_percent": 51, "on_the_dopant_percent": 6.3, "split_in_the_minority_spin_between": [{"shift_eV": -0.192, "weight_percent": 51}, {"shift_eV": 0.212, "weight_percent": 31}], "minority_spin_over_majority_eV": -0.208}, "valence_edge": {"shift_eV": -0.081, "weight_kept_percent": 80, "on_the_dopant_percent": 2.9, "split_in_the_minority_spin_between": [{"shift_eV": -0.136, "weight_percent": 55}, {"shift_eV": -0.013, "weight_percent": 25}], "minority_spin_over_majority_eV": -0.033}, "gap_between_the_cell's_filled_and_empty_bands_at_the_k_points_run_eV": 0.432, "next_valleys": [{"band": "conduction", "at": "L", "from_the_edge_when_undoped_eV": 0.451, "change_eV": null}], "notes": ["The cell's own gap is narrower than that between these edges, since other states lie between them."]}, "agreement": "The methods agree on the number of free carriers. At the undoped lattice the gap widens in HSE06 and r²SCAN, and changes by no more than 0.01 eV in LAK."}, "run_times": ["PBEsol relaxation of a doped cell in VASP, 6 runs (64 atoms): 212 to 551 s each on 8 vCPUs (AMD EPYC).", "r²SCAN relaxation of a doped cell in VASP, 3 runs (64 atoms): 1,095 to 2,837 s each on 32 vCPUs (AMD EPYC).", "r²SCAN relaxation of a doped cell in VASP, 2 runs (32 to 64 atoms): 683 to 876 s each on 16 vCPUs (AMD EPYC).", "r²SCAN relaxation of a doped cell in VASP (32 atoms): 390 s on 8 vCPUs (AMD EPYC).", "r²SCAN stress of the doped cell in VASP (32 atoms): 1,971 s on 16 vCPUs (AMD EPYC).", "r²SCAN stress of the undoped cell in VASP (32 atoms): 654 s on 8 vCPUs (AMD EPYC).", "r²SCAN bands of the doped cell in VASP (32 atoms): 472 s on 32 vCPUs (Intel Xeon).", "r²SCAN bands of the undoped cell in VASP (32 atoms): 226 s on 16 vCPUs (Intel Xeon).", "TASK bands of the doped cell in VASP (32 atoms): 842 s on 32 vCPUs (AMD EPYC).", "TASK bands of the undoped cell in VASP (32 atoms): 378 s on 16 vCPUs (Intel Xeon).", "LAK bands of the doped cell in VASP (32 atoms): 619 s on 32 vCPUs (AMD EPYC).", "LAK bands of the undoped cell in VASP (32 atoms): 258 s on 16 vCPUs (AMD EPYC).", "HSE06 bands of the doped cell in VASP (32 atoms): 1,520 s on 32 vCPUs (AMD EPYC).", "HSE06 bands of the undoped cell in VASP (32 atoms): 1,478 s on 16 vCPUs (Intel Xeon)."]}